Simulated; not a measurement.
{"formula": "Si", "space_group": "P6/mmm", "property": "lattice thermal conductivity", "of": {"temperature_K": 600}, "method": {"name": "the phonons' Boltzmann equation with three-phonon, four-phonon and isotope scattering, and wave-like tunnelling between branches, on forces from r²SCAN", "program": "The DFT code, phono3py 4.13 and FourPhonon 1.3, with our own scripts for the force constants", "known_error": "In our test of r²SCAN near 300 K on 44 crystals that are bonded in three dimensions, it lay typically 13% above single crystals' measured values and 50% above polycrystals', and one in ten was off by a factor of 2."}, "notes": ["The conductivity is a mean over directions, for the perfect lattice as it is at 0 K, whether or not that survives to this temperature.", "The force constants were fitted to the forces in 36 randomly displaced supercells.", "The strongest bonds set the cubic forces' share, which says little of a loosely held atom.", "The carriers' medians are weighted by the heat that each mode carries, and that of the free path needn't be the product of the other two. These medians follow whichever modes still carry the heat, so more scattering can raise them.", "Branches are counted from the lowest at each wavevector.", "The phonons' mesh has 125 wavevectors, and a listed mode's share of the heat is that of all its equivalent wavevectors together. The modes nearest Γ also stand for the longer waves that the mesh misses, so their shares, and those of the lowest frequencies, depend on the mesh.", "Tunnelling between branches is in the conductivity, and is left out of the shares of the heat and of the medians.", "Wavevectors q are in the reciprocal axes of the conventional cell.", "The remaining notes are on the crystal's structure and ground state.", "The gap in r²SCAN is typically 20 to 30% too narrow, by our tests."], "caution": "The crystal's structure or ground state is in some doubt; see the notes after the results.", "values": {"conductivity_W_per_m_K": 21, "conductivity_by_axis_W_per_m_K": {"a": 21, "b": 21, "c": 21}, "isotopically_pure_conductivity_W_per_m_K": 22, "conductivity_in_100_nm_grains_W_per_m_K": 6.9, "conductivity_by_axis_within_one_100_nm_grain_W_per_m_K": {"a": 6.8, "b": 6.8, "c": 7.0}, "frequency_below_which_heat_is_carried_in_100_nm_grains_cm-1": {"50%": 102, "90%": 223}, "percent_of_heat_by_the_lowest_three_branches_in_100_nm_grains": 49, "lattice_thermal_diffusivity_mm2_per_s": 13, "isochoric_heat_capacity_MJ_per_m3_K": 1.68, "heat_carriers": {"median_free_path_nm": 280, "median_speed_km_per_s": 4.5, "median_lifetime_ps": 59, "percent_of_heat_capacity_that_carries_half_the_heat": 0.47}, "frequency_below_which_heat_is_carried_cm-1": {"50%": 68, "90%": 137}, "percent_of_heat_by_frequency_cm-1": {"0 to 50": 28, "50 to 75": 29, "75 to 100": 19, "100 to 125": 11, "125 to 150": 4, "150 to 175": 1, "175 to 200": 1, "200 to 225": 3, "over 225": 3}, "percent_of_heat_by_branch": {"1": 27, "2": 25, "3": 25, "4": 3, "5": 2, "6": 3, "7 to 120": 15}, "modes_that_carry_the_most_heat": [{"branch": 3, "at": "q = (1/5, 0, 1/5)", "equivalent_wavevectors": 12, "frequency_cm-1": 82, "speed_km_per_s": 7.6, "lifetime_ps": 51, "percent_of_heat": 9.5}, {"branch": 3, "at": "q = (1/5, 0, 0)", "equivalent_wavevectors": 6, "frequency_cm-1": 64, "speed_km_per_s": 8.2, "lifetime_ps": 66, "percent_of_heat": 8.6}, {"branch": 1, "at": "q = (1/5, 0, 1/5)", "equivalent_wavevectors": 12, "frequency_cm-1": 47, "speed_km_per_s": 4.5, "lifetime_ps": 110, "percent_of_heat": 7.0}, {"branch": 1, "at": "q = (1/5, 0, 0)", "equivalent_wavevectors": 6, "frequency_cm-1": 37, "speed_km_per_s": 4.7, "lifetime_ps": 140, "percent_of_heat": 6.2}, {"branch": 2, "at": "q = (1/5, 0, 1/5)", "equivalent_wavevectors": 12, "frequency_cm-1": 48, "speed_km_per_s": 4.5, "lifetime_ps": 86, "percent_of_heat": 5.7}, {"branch": 2, "at": "q = (1/5, 0, 0)", "equivalent_wavevectors": 6, "frequency_cm-1": 37, "speed_km_per_s": 4.8, "lifetime_ps": 120, "percent_of_heat": 5.1}, {"branch": 3, "at": "q = (0, 0, 1/5)", "equivalent_wavevectors": 2, "frequency_cm-1": 52, "speed_km_per_s": 8.0, "lifetime_ps": 99, "percent_of_heat": 3.7}, {"branch": 2, "at": "q = (1/5, 1/5, 1/5)", "equivalent_wavevectors": 12, "frequency_cm-1": 68, "speed_km_per_s": 4.1, "lifetime_ps": 61, "percent_of_heat": 2.7}], "heat_capacity_weighted_anharmonic_linewidth_percent_of_frequency": 0.75, "cubic_forces_at_classical_thermal_displacements_percent_of_harmonic": 21, "four_phonon_percent_of_heat_carrying_phonons_scattering": 9, "tunnelling_percent_of_conductivity": 2}, "structure": {"cell": {"a": 10.179, "c": 10.341}, "sites": [["Si", "4h", "1/3", "2/3", 0.3877], ["Si", "6j", 0.2421, 0, 0], ["Si", "6m", 0.1325, 0.265, 0.5], ["Si", "12n", 0.3805, 0, 0.1867], ["Si", "12o", 0.2094, 0.4188, 0.3121]], "relaxed_in": "r²SCAN", "starting_structure": "a calculated one from the Alexandria database"}, "ground_state": {"method": "r²SCAN", "program": "dft", "energy_above_hull_meV_per_atom": 111, "magnetic_order": "none"}, "notes_on_the_results": {"notes": ["The conductivity would be 10% higher without four-phonon scattering, and unchanged in the relaxation-time approximation.", "Our own correction for the longest sound waves, which phono3py's mesh samples poorly, gives 20% of the conductivity.", "The grains' walls are taken to scatter every phonon. The conductivity in grains includes 0.45 W/(m K) of tunnelling, which was calculated again with the walls' scattering added to the modes' widths. The values by axis within one grain include tunnelling.", "By the fitted force constants, the lowest optical mode at Γ is 119 cm⁻¹; and the lowest mode of the waves that double the cell, at A, is 69 cm⁻¹, moving the atoms mostly perpendicular to c.", "A separate calculation of its harmonic spectrum, by frozen waves, found no imaginary mode at its own wavevectors.", "The remaining notes are on the crystal's structure and ground state.", "Another structure of this formula, a measured one (COD 4104917) in space group Fd-3m, lies 111 meV per atom below the crystal."]}, "run_times": {"this_property": ["Drawing of randomly displaced supercells: 3 s on 4 vCPUs (Intel Xeon).", "r²SCAN single point, 40 runs: from 6 s (120 atoms, 2 k-points) to 2.2 min (200 atoms, 2×2×2 k-mesh) on 16 vCPUs, summing to 20 min.", "phono3py and FourPhonon, phonon Boltzmann transport with three-phonon scattering and randomly sampled four-phonon processes, after a fit of force constants to given forces (40 atoms, 125 three-phonon q-points): 3.7 min on 16 vCPUs (AMD EPYC).", "Together these used 6.2 vCPU-hours."]}}